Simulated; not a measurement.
{"formula": "C4H7N3O3", "space_group": "P2_1/c", "property": "electric field gradients and quadrupole couplings", "method": {"name": "r²SCAN+rVV10", "program": "dft", "known_error": "In our tests on 74 crystals, 83 quadrupole couplings of various elements lay typically 10% from the measured ones, and within 25% four times in five, though small ones can be far off."}, "notes": ["The gradients are for atoms at rest. Vzz is the tensor's principal value of largest size. A coupling is the size of eQVzz/h, for the isotope's tabulated quadrupole moment Q (Stone, IAEA, INDC(NDS)-0833, 2021). A site's number counts its element's sites in the structure's order.", "Our tests had no ²H, and no ¹⁴N in a molecule. Where water or a CH₃, NH₃ or NH₄ group turns, a measured coupling is an average, and can be far smaller.", "The remaining notes are on the crystal's structure and ground state.", "In a crystal of molecules, the gap in r²SCAN+rVV10 was typically 35 to 45% narrower than by G₀W₀ in our tests."], "caution": "Some of these results are doubtful; see the notes after them.", "structure": {"cell": {"a": 8.811, "b": 9.797, "c": 6.895, "beta": 97.72}, "sites": [["C", "4e", 0.0963, 0.035, 0.2429], ["C", "4e", 0.1489, 0.2138, 0.7491], ["C", "4e", 0.268, 0.1333, 0.7134], ["C", "4e", 0.3351, 0.1521, 0.1795], ["H", "4e", 0.0198, 0.5622, 0.3204], ["H", "4e", 0.0372, 0.192, 0.7876], ["H", "4e", 0.0983, 0.0065, 0.3958], ["H", "4e", 0.1403, 0.5493, 0.6641], ["H", "4e", 0.2808, 0.0238, 0.7125], ["H", "4e", 0.3979, 0.062, 0.1496], ["H", "4e", 0.4858, 0.189, 0.6251], ["O", "4e", 0.1598, 0.7227, 0.0611], ["O", "4e", 0.3392, 0.6467, 0.4754], ["O", "4e", 0.3628, 0.6324, 0.9677], ["N", "4e", 0.1933, 0.1532, 0.227], ["N", "4e", 0.2862, 0.7374, 0.002], ["N", "4e", 0.382, 0.2193, 0.6706]], "relaxed_in": "r²SCAN+rVV10", "starting_structure": "a measured one from the Crystallography Open Database"}, "values": {"sites": {"C1": {"Vzz_1e21_V_per_m2": 4.15, "asymmetry": 0.09}, "C2": {"Vzz_1e21_V_per_m2": -2.57, "asymmetry": 0.45}, "C3": {"Vzz_1e21_V_per_m2": -2.68, "asymmetry": 0.2}, "C4": {"Vzz_1e21_V_per_m2": -2.07, "asymmetry": 0.0}, "H1": {"Vzz_1e21_V_per_m2": 2.7, "asymmetry": 0.1, "isotope": "2H", "quadrupole_coupling_size_MHz": 0.187, "highest_NQR_line_MHz": 0.145}, "H2": {"Vzz_1e21_V_per_m2": 2.9, "asymmetry": 0.11, "isotope": "2H", "quadrupole_coupling_size_MHz": 0.2, "highest_NQR_line_MHz": 0.156}, "H3": {"Vzz_1e21_V_per_m2": 2.73, "asymmetry": 0.09, "isotope": "2H", "quadrupole_coupling_size_MHz": 0.189, "highest_NQR_line_MHz": 0.146}, "H4": {"Vzz_1e21_V_per_m2": 2.62, "asymmetry": 0.1, "isotope": "2H", "quadrupole_coupling_size_MHz": 0.181, "highest_NQR_line_MHz": 0.14}, "H5": {"Vzz_1e21_V_per_m2": 2.82, "asymmetry": 0.1, "isotope": "2H", "quadrupole_coupling_size_MHz": 0.195, "highest_NQR_line_MHz": 0.151}, "H6": {"Vzz_1e21_V_per_m2": 2.87, "asymmetry": 0.08, "isotope": "2H", "quadrupole_coupling_size_MHz": 0.198, "highest_NQR_line_MHz": 0.153}, "H7": {"Vzz_1e21_V_per_m2": 2.14, "asymmetry": 0.18, "isotope": "2H", "quadrupole_coupling_size_MHz": 0.148, "highest_NQR_line_MHz": 0.118}, "O1": {"Vzz_1e21_V_per_m2": 21.2, "asymmetry": 0.92, "isotope": "17O", "quadrupole_coupling_size_MHz": 13.1, "highest_NQR_line_MHz": 3.51}, "O2": {"Vzz_1e21_V_per_m2": 21.5, "asymmetry": 0.87, "isotope": "17O", "quadrupole_coupling_size_MHz": 13.3, "highest_NQR_line_MHz": 3.6}, "O3": {"Vzz_1e21_V_per_m2": 21.8, "asymmetry": 0.67, "isotope": "17O", "quadrupole_coupling_size_MHz": 13.5, "highest_NQR_line_MHz": 3.78}, "N1": {"Vzz_1e21_V_per_m2": -4.06, "asymmetry": 0.05, "Vzz_axis": "at 87° to its shortest bond (to C)", "isotope": "14N", "quadrupole_coupling_size_MHz": 2.01, "highest_NQR_line_MHz": 1.53}, "N2": {"Vzz_1e21_V_per_m2": 0.32, "asymmetry": 0.4, "Vzz_axis": "towards a neighbouring O", "isotope": "14N", "quadrupole_coupling_size_MHz": 0.159, "highest_NQR_line_MHz": 0.135}, "N3": {"Vzz_1e21_V_per_m2": 3.25, "asymmetry": 0.6, "Vzz_axis": "at 90° to the line to its nearest atom, an H", "isotope": "14N", "quadrupole_coupling_size_MHz": 1.61, "highest_NQR_line_MHz": 1.45}}}, "ground_state": {"method": "r²SCAN+rVV10", "program": "dft", "energy_above_hull_meV_per_atom": 403, "magnetic_order": "none"}, "notes_on_the_results": {"notes": ["By Löwdin's projections, N1's p orbital along the axis of Vzz holds 1.43 electrons, and the two across it 1.20 each on average; N2's p orbital along the axis of Vzz holds 0.98 electrons, and the two across it 1.07 each on average; N3's p orbital along the axis of Vzz holds 1.17 electrons, and the two across it 1.39 each on average. These counts move charge from anions to cations, so they compare only between sites with like neighbours, and to about 0.03 electron. In our tests such counts followed large changes of a gradient, but not always those of about 10%.", "Where the asymmetry is near 1, Vzz's sign and axis say little.", "The remaining notes are on the crystal's structure and ground state.", "Its volume ends 7% smaller than in the measured structure from which it began. The calculation leaves out thermal and zero-point expansion."]}, "run_times": {"this_property": ["r²SCAN+rVV10 single point with electric field gradients (68 atoms, 72 k-points): 28 s on 16 vCPUs (Intel Xeon).", "r²SCAN+rVV10 single point (68 atoms, 72 k-points): 35 s on 16 vCPUs (Intel Xeon).", "Together these used 17 vCPU-minutes."]}}